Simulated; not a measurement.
{"formula": "CrSe", "space_group": "P6_3/mmc", "property": "Bader charges", "method": {"name": "r²SCAN, with Bader's analysis of the density", "program": "our DFT code", "known_error": "In our tests on over 100 crystals, our DFT code's and VASP's mean charges of an element differed by 0.01 e in the median, and by about 0.3 e at most, in perchlorates, where our DFT code's match a calculation with all the electrons."}, "notes": ["A Bader charge is not an oxidation state: in a salt it's usually smaller, and in an alloy it also counts how the atoms share the space.", "Our own script averages the atoms' charges, and gives any maximum of the density on a bond between two like atoms of a non-metal or metalloid to those atoms.", "Electrons between the atoms, as in an electride, count as an atom's unless the density has a maximum there.", "The remaining notes are on the crystal's structure and ground state.", "A real form can lie above another if it is made at high pressure or temperature. DFT can also misrank two forms, as r²SCAN puts rutile above anatase, and hcp Co above bcc.", "Without a U, r²SCAN can turn an insulating sulfide or selenide with moments into a metal, as r²SCAN did GaV₄S₈ in our tests, though most such metals had no gap in HSE06 either.", "r²SCAN can give a metal moments that are too large, or that the real one lacks, and can choose the wrong order.", "r²SCAN's large moments on Cr made several metals' volumes over 5% too large in our tests.", "r²SCAN puts the magnetic metals Cr, Fe and Co too low in energy beside many of their compounds, so this crystal's energy above the hull may be too high."], "caution": "The crystal's structure or ground state is in some doubt; see the notes after the results.", "values": {"mean_charges_e": {"Cr": 1.08, "Se": -1.08}, "mean_basin_volumes_Å3": {"Cr": 12.2, "Se": 26.3}}, "structure": {"cell": {"a": 3.779, "c": 6.226}, "sites": [["Cr", "2a", 0, 0, 0], ["Se", "2c", "1/3", "2/3", 0.25]], "relaxed_in": "r²SCAN", "starting_structure": "a measured one from the Crystallography Open Database"}, "ground_state": {"method": "r²SCAN", "program": "our DFT code", "energy_above_hull_meV_per_atom": 38, "magnetic_order": "ferromagnetic"}, "notes_on_the_results": {"notes": ["The remaining notes are on the crystal's structure and ground state.", "Its volume ends 7% larger than in the measured structure from which it began, which is beyond the usual error.", "Another structure of this formula, one built by analogy with a form of MnSe, in space group Fm-3m, lies 9 meV per atom below the crystal.", "The Cr ions lie on a symmetry axis and, by a rough count from the net moment, may have their d level partly filled, and no run started from a Jahn–Teller distortion that alternates from ion to ion. So r²SCAN could have missed a gap that needs such a distortion, or an order of the orbitals or charges."]}, "run_times": {"this_property": ["Our DFT code, r²SCAN single point with Bader charges (4 atoms, 4,400 k-points, spin-polarised): 51 s on 4 vCPUs (AMD EPYC)."]}}